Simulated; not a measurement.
{"formula": "CsRb2MgF5", "space_group": "Immm", "property": "spin–orbit splittings at the band edges", "method": {"name": "r²SCAN with spin–orbit coupling", "program": "dft", "known_error": "In our tests on 11 semiconductors with no atom heavier than tellurium, r²SCAN's split-off energies were typically 5% under the measured ones (in Carrier and Wei, arXiv:cond-mat/0403409), while its gaps are usually too narrow, and its spin splittings have had only one test against measurement (Sakano et al., arXiv:1205.3005)."}, "notes": ["The bands, and so the gap, were made self-consistent with spin–orbit coupling, with no atom moved.", "The crystal has an inversion, which with time reversal keeps every level twofold, so no band's spins are split.", "Coordinates of k are in the reciprocal axes of the conventional cell.", "The remaining notes are on the crystal's structure and ground state.", "The gap of a halide in r²SCAN is typically 25 to 35% too narrow, by our tests."], "structure": {"cell": {"a": 4.084, "b": 6.465, "c": 12.666}, "sites": [["Cs", "2a", 0, 0, 0], ["Rb", "4j", 0.5, 0, 0.2811], ["Mg", "2c", 0.5, 0.5, 0], ["F", "2d", 0.5, 0, 0.5], ["F", "8l", 0, 0.2164, 0.3853]], "relaxed_in": "r²SCAN", "starting_structure": "a calculated one from the Alexandria database"}, "values": {"r²SCAN_gap_without_the_coupling_eV": 6.59, "r²SCAN_gap_with_the_coupling_eV": 6.59, "valence_top_at": "near k = (0.36, 0.5, 0.5)", "conduction_bottom_at": "Γ", "valence_spin_splitting_meV": 0, "valence_spin_splitting_coefficient_α_eV_Å": 0, "conduction_spin_splitting_meV": 0, "conduction_spin_splitting_coefficient_α_eV_Å": 0}, "ground_state": {"method": "r²SCAN", "program": "dft", "energy_above_hull_meV_per_atom": 12, "magnetic_order": "none"}, "notes_on_the_results": {"notes": ["Without the coupling, neither edge is a threefold level that lies clear of the other bands, so no split-off energy is given."]}, "run_times": {"this_property": ["r²SCAN+SOC single point with band energies (9 atoms, 72 k-points, with a search for the band edges over many further k-points): 7 s on 16 vCPUs (AMD EPYC)."]}}